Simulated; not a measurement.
{"formula": "C2H12Fe2N2O10P2", "space_group": "P2_1/c", "property": "relaxed structure and formation energy", "method": {"name": "r²SCAN+U+rVV10 (U = 2.5 eV on Fe)", "program": "dft", "known_error": "On molecular and organic crystals with hydrogen in our tests, none with a Hubbard U, it put 14 formation energies 0.1 eV per atom below their measured enthalpies, and made volumes 5% too small, on average. Its competing phases and elements may have used one too. Put on one zero, their energies agreed within 0.13 meV per atom in nine of ten, but about one magnetic run in fifty ended in another state."}, "notes": ["The hull is built from a list of measured and predicted phases of these elements, in the same method. Most of those were relaxed by a learned potential and then loosely by DFT, which in a few left the potential's cell as it was.", "The energies of the metals with a U, and of O₂, F₂ and Cl₂, each have a shift that is fitted to measured formation enthalpies.", "The formation energy leaves out zero-point energy, which matters with so much hydrogen, and in our tests those of compounds rich in N–H bonds lay 0.06 to 0.19 eV per atom below their measured enthalpies.", "An organic compound can lie far above the hull and still keep, since its bonds change only over high barriers.", "The groups are judged by their atoms' distances, and leave out bonds to metals.", "A label such as H1 counts that element's sites, in the structure's order.", "Our list of phases has no other structure of this formula, so none was compared.", "In our tests on oxides, the gap in r²SCAN with a U missed measured ones by 0.5 eV on average, and was about as often too wide as too narrow.", "r²SCAN+U+rVV10 can choose the wrong magnetic order, or give one to a crystal that really has none."], "structure": {"cell": {"a": 4.491, "b": 6.125, "c": 18.371, "beta": 94.3}, "sites": [["N", "4e", 0.0557, 0.2344, 0.4524], ["H", "4e", 0.0946, 0.6067, 0.0623], ["H", "4e", 0.1435, 0.2194, 0.9048], ["H", "4e", 0.2198, 0.659, 0.4681], ["H", "4e", 0.221, 0.1751, 0.4897], ["H", "4e", 0.2735, 0.5237, 0.5545], ["H", "4e", 0.3688, 0.614, 0.6897], ["Fe", "4e", 0.0039, 0.6411, 0.2542], ["C", "4e", 0.108, 0.5886, 0.5135], ["P", "4e", 0.4919, 0.1, 0.6539], ["O", "4e", 0.1542, 0.6136, 0.6933], ["O", "4e", 0.2361, 0.1055, 0.7083], ["O", "4e", 0.3211, 0.105, 0.3257], ["O", "4e", 0.3254, 0.6888, 0.3333], ["O", "4e", 0.3588, 0.0832, 0.576]], "relaxed_in": "r²SCAN+U+rVV10 (U = 2.5 eV on Fe)", "before_relaxation": {"source": "a measured one from the Crystallography Open Database", "space_group": "P2_1/c", "cell": {"a": 4.516, "b": 6.136, "c": 18.515, "beta": 94.58}, "sites": [["N", "4e", 0.0561, 0.2345, 0.4522], ["H", "4e", 0.075, 0.623, 0.0599], ["H", "4e", 0.136, 0.225, 0.9164], ["H", "4e", 0.189, 0.65, 0.47], ["H", "4e", 0.213, 0.193, 0.4803], ["H", "4e", 0.256, 0.53, 0.5471], ["H", "4e", 0.335, 0.602, 0.688], ["Fe", "4e", 0.0033, 0.6431, 0.2537], ["C", "4e", 0.1061, 0.5897, 0.513], ["P", "4e", 0.4901, 0.0996, 0.6549], ["O", "4e", 0.1486, 0.6108, 0.6935], ["O", "4e", 0.2316, 0.1038, 0.7077], ["O", "4e", 0.3239, 0.1051, 0.3246], ["O", "4e", 0.3286, 0.69, 0.3311], ["O", "4e", 0.3611, 0.0845, 0.5772]]}}, "values": {"formation_energy_eV_per_atom": -1.224, "energy_above_hull_meV_per_atom": 60, "band_gap_eV": 2.74, "gap_is_direct": false, "least_direct_gap_eV": 2.77, "density_g_per_cm3": 2.62, "volume_Å3_per_atom": 8.4, "magnetic_order": "antiferromagnetic", "kind_of_order_is_decided_in_this_method": true, "net_moment_μB_per_formula_unit": 0.0, "covalent_groups_of_non_metals_per_formula_unit": {"C2H10N2": 1, "OH": 2, "PO4": 2}, "dimensions_of_bonding": 2, "is_polar": false, "nearest_neighbours_Å": {"H–O": 0.97, "N–H": 1.03, "H–C": 1.09, "P–O": 1.51, "Fe–O": 1.99}, "neighbours": {"N": "3 H (1 at 1.03, 1 at 1.04 and 1 at 1.05 Å) and 1 C at 1.48 Å", "H1": "1 N at 1.05 Å, facing 1 O at 1.67 Å (N–H···O 172°)", "H2": "1 N at 1.03 Å, facing 1 O at 2.02 Å (N–H···O 132°)", "H3 and H5": "1 C at 1.09 Å", "H4": "1 N at 1.04 Å, facing 1 O at 1.75 Å (N–H···O 154°)", "H6": "1 O at 0.97 Å, facing 1 O at 2.25 Å (O–H···O 130°)", "Fe": "6 O at 1.99 to 2.05 Å [FeO₆ octahedron, angles 80 to 102°]", "C": "2 H at 1.09 Å (110° apart), 1 N at 1.48 Å and 1 C at 1.51 Å (N–C–C 110°)", "P": "4 O (1 at 1.51, 2 at 1.54 and 1 at 1.58 Å)", "O1": "1 H at 0.97 Å and 2 Fe at 1.99 and 2.02 Å (Fe–O–Fe 100°)", "O2": "1 P at 1.58 Å and 2 Fe at 2.04 and 2.05 Å", "O3 and O4": "1 P at 1.54 Å and 1 Fe at 1.99 to 2.00 Å (P–O–Fe 126 to 128°)", "O5": "1 P at 1.51 Å"}, "shortest_distances_of_other_pairs_Å": {"Fe–Fe": 3.07}, "lowest_mixture_of_other_formulas": [{"formula": "NH4FePO4·H2O", "space_group": "P1", "share_of_atoms": 0.933, "formation_energy_eV_per_atom": -1.376, "structure_is_from": "the Materials Project"}, {"formula": "C", "share_of_atoms": 0.067}], "energy_above_that_mixture_meV_per_atom": 60}, "measured": ["Measured at 293 K: a = 4.516 Å, b = 6.136 Å, c = 18.515 Å and β = 94.58° (Cavellec et al., Acta Crystallographica C, 1995; COD 2004139). The relaxed volume is 1.5% smaller. In the measured cell, the relaxed fractional coordinates put every atom but H within 0.05 Å of its measured place, and every H within 0.23 Å. A measured place of H is often rough, above all where it was found with X-rays, which hardly see H and put it too near the atom that it is bonded to.", "Measured: volume 8.52 Å³/atom (293 K, diffraction)."], "notes_on_the_results": {"notes": ["DFT reaches this structure both by itself and after a learned potential has taken the relaxation's first steps. No distortion of lower symmetry was looked for, except any that an order of spins or orbitals brings, so the crystal may be unstable against one.", "Through its 6 O, Fe shares edges with 2 Fe, and corners with 4 P. Through its 4 O, P shares corners with 4 Fe. That count leaves out N and C.", "The strongest bonds, judged by their lengths, form layers and separate C₂H₁₀N₂ groups, and the shortest contact between those is H–O at 1.67 Å. Between atoms other than H it is N–O at 2.72 Å.", "The formation energy is relative to N₂ molecules, H₂ molecules, Fe's fitted energy, graphite, black P (measured enthalpies usually start from red P or else from white P, which lies higher) and O₂'s fitted energy.", "The relaxed crystal is itself among the listed phases, and the Materials Project or the COD lists a sample in its space group.", "Occupations of the d shells' natural orbitals, out of 1 for each spin, with U = 2.5 eV on Fe: Fe, majority 1.00 × 3, 0.99 × 2 and minority 0.26, 0.23, 0.10, 0.09, 0.04.", "The band gap is indirect, from the zone-boundary point k = (0, 0.5, 0) to Γ. The least direct gap lies at the zone-boundary point k = (0, 0.5, 0). Here k is in the reciprocal axes of the conventional cell."]}, "run_times": {"relaxation_and_ground_state": ["The learned potential PET-OMat, first guess at the structure, which DFT may not use (60 atoms): 17 s on 4 vCPUs (Intel Xeon).", "r²SCAN+U+rVV10 single point, 19 runs: from 8 s (60 atoms, 20 k-points, light settings) to 34 s (120 atoms, 12 k-points, spin-polarised, light settings) on 16 vCPUs (AMD EPYC), summing to 6.8 min.", "r²SCAN+U+rVV10 relaxation, 7 runs (spin-polarised): from 42 s (60 atoms, 18 k-points, 9 steps) to 1.8 min (60 atoms, 48 k-points, 11 steps) on 16 vCPUs (AMD EPYC), summing to 6.9 min.", "r²SCAN+U+rVV10 search for the lowest filling of the orbitals (60 atoms, 8 k-points, spin-polarised, light settings): 54 s on 16 vCPUs (AMD EPYC).", "r²SCAN+U+rVV10 single point with band energies, 2 runs (60 atoms, 72 k-points, spin-polarised): 55 s (bands at 25 k-points) and 81 s (bands at 79 k-points) on 16 vCPUs (AMD EPYC).", "Together these used 4.5 vCPU-hours."]}}